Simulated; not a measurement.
{"property": "adsorption energy", "adsorbate": "SO2Cl2", "adsorbate_name": "sulfuryl chloride", "adsorbate_formula": "Cl2O2S", "surface": "α-cristobalite SiO₂(101) with 4.9 single silanols per nm²", "series": ["Adsorption of chlorinating gases on α-cristobalite SiO₂(101) with 4.9 single silanols per nm², changing the gas", "Adsorption of compounds of S on α-cristobalite SiO₂(101) with 4.9 single silanols per nm², changing the ligands", "Adsorption of the compounds MO2Cl2 on α-cristobalite SiO₂(101) with 4.9 single silanols per nm², changing the central atom M", "Adsorption of SO2Cl2 on the metals, nitrides and oxides that meet in selective deposition, changing the surface"], "definition": "The energy of the slab with one adsorbate, less those of the relaxed clean slab and the free adsorbate, so that a negative one means binding. It has no zero-point, thermal or spin–orbit term.", "method": "Plane-wave PAW DFT, with a dipole correction and Gaussian smearing of 0.01 eV, extrapolated to none. r²SCAN+rVV10 relaxed the slabs at a cutoff of 570 eV with the Γ point. rev-vdW-DF2, RPBE-D3, HSE06-D3 and ωB97M-V are self-consistent single points on those structures, at 510 eV (570 for ωB97M-V). D3 is the dftd3 library's, with zero damping for RPBE and Becke–Johnson damping for HSE06. The free adsorbate is in a box, at Γ. The DFT code's cutoffs are the middle of a smooth edge, and its single points have its search for lower electronic states. The slab's runs have no spin, and that with the adsorbate was tested for a magnetic state.", "slab": "The slab was cut from the bulk crystal, with two sheets of tetrahedra. Its lowest layers are held at the bulk's places, and their cut bonds are capped with H. Its top was annealed with the learned potential PET-MAD-S 1.6, and r²SCAN+rVV10 then chose among several forms. Its cell has 64 O, 32 Si and 16 H, and one adsorbate on one side, which is 0.61 per nm².", "search": "The learned potential PET-MAD with D3 and another learned potential proposed poses from 208 starts and 48 further moves. DFT took a few steps in 10 trials, and went on to relax 4. The search was for the whole molecule, and didn't look for its reactions, whose products may lie much lower. Starts were put in contact, so a barrier may lie between the gas and a structure here.", "known_errors": "Against 14 measured energies of small molecules on hydroxylated silica, r²SCAN+rVV10 failed our check. It missed them by 0.51 eV on average (95% of their mean), mostly binding too strongly, and changes between like cases by 0.30 eV (326%). The other methods' errors in the energies were 83% in rev-vdW-DF2, 78% in RPBE-D3, 101% in HSE06-D3 and 93% in ωB97M-V. All but one of those cases set a powder against the best site of a small patch of glass, which has deep hollows and strained Si. They leave out additions across a Si–O bond, by a rule made after the first results. On quartz, the one crystal, r²SCAN+rVV10's error was 5%. None of those adsorbates had Cl. In 76 adsorptions of molecules on silicon and, less often, its oxide and nitride, mostly weak ones, the mean differences from our values corrected to CCSD(T) were 8% (0.05 eV) for r²SCAN+rVV10, 10% for rev-vdW-DF2, 12% for ωB97M-V, 15% for RPBE-D3 and 17% for HSE06-D3. In 70 random cases, two searches that were at least as thorough as this one differed by over 0.05 eV in five (by up to 1.2 eV, or about 50%), and in a sixth only one of them found a minimum with the molecule whole. So a lower structure is missed in a few per cent or more. In 25 cases, 1.3 to 2 times the area moved the energy by 0.02 eV on average (1%), and 0.19 at most. In 27 cases on nine crystalline faces, a slab half as thick again moved it by 0.01 eV on average (1%) and 0.08 at most, but on rutile TiO₂(110) the thickness moved it by up to 0.3 eV (12%).", "adsorption_energy_eV": {"r²SCAN+rVV10": -0.48, "rev-vdW-DF2": -0.4, "RPBE-D3": -0.37, "HSE06-D3": -0.55, "ωB97M-V": -0.52}, "agreement": "The 5 functionals agree on the sign. They span 0.18 eV, or 38% of r²SCAN+rVV10's value.", "in_r²SCAN+rVV10": {"geometry": {"about": "A bond here is a distance within 0.4 Å of the sum of two covalent radii, or 0.3 Å with H.", "binding": "No atom of it is within bonding distance of the surface. It accepts 1 hydrogen bond.", "hydrogen_bonds_ang": [{"surface O–H···O": 1.92}], "height_of_its_lowest_Cl_over_the_outermost_O_ang": 1.01, "its_most_changed_bonds_free_and_adsorbed_ang": {"S–Cl": [[2.028, 2.018], [2.027, 2.019]], "S–O": [[1.418, 1.428], [1.418, 1.417]]}, "largest_move_in_the_slab_but_for_H_ang": {"O": 0.22}, "shortest_distance_to_its_periodic_images_ang": 9.8}, "parts_of_the_energy_eV": {"straining_the_slab": 0.1, "straining_the_adsorbate": 0.02, "joining_the_two_in_those_shapes": -0.6}, "rVV10's_term_within_the_whole_eV": -0.25, "bader_charges_e": {"net_on_the_adsorbate's_atoms": 0.01, "at_its_closest_bonds_before_and_after": {"surface H (which had bonds to 1 O)": [0.62, 0.65], "adsorbate O (which had bonds to 1 S)": [-1.28, -1.31]}}, "dipole_of_the_free_adsorbate_debye": 1.64, "shift_of_the_vacuum_level_on_adsorption_eV": 0.08, "vibrations": {"about": "Harmonic and unscaled. The slab is fixed. Modes against the surface are rough, and those under 100 cm⁻¹ aren't listed.", "free_per_cm": [1443, 1201, 573, 555, 393, 374, 355, 273, 205], "adsorbed_per_cm": [1420, 1186, 574, 564, 396, 381, 361, 283, 208], "change_of_zero_point_energy_on_adsorption_eV": 0.02}, "structure": {"about": "In Å, from the slab's nearest atom, with z along the outward normal.", "cell_ang": [[12.857, 0.0, 0.0], [-2.052, 12.692, 0.0], [0.0, 0.0, 29.0]], "adsorbate": ["S 1.00 2.43 1.45", "O 0.74 1.02 1.44", "O 1.03 3.17 2.66", "Cl -0.33 3.29 0.20", "Cl 2.74 2.72 0.48"], "nearest_atoms_of_the_slab": ["H 0.00 0.00 0.00", "O -0.45 -0.35 -0.78", "O 5.34 2.52 -1.13", "H 2.56 5.71 -0.84", "O 1.07 1.37 -2.16", "O -0.13 4.66 -2.86", "O 2.26 3.69 -2.77", "O 1.65 5.73 -1.17", "O -2.64 4.46 -2.15", "O 3.59 1.50 -2.86", "Si 2.13 2.12 -3.12", "O -1.53 1.19 -2.60", "H 6.25 2.49 -0.78", "H 5.32 5.22 -0.53", "Si 1.41 5.06 -2.64", "Si -0.19 0.36 -2.22"]}}, "orbital_levels_from_the_vacuum_eV": {"about": "A thin slab's edges differ from a thick crystal's, and may be those of either face. An empty level within 1.2 eV of the vacuum is left out.", "r²SCAN+rVV10": {"clean_slab_over_the_whole_zone": {"highest_filled": -8.31, "lowest_empty": -1.59}, "free_adsorbate": {"highest_filled": -8.66, "lowest_empty": -3.89}, "with_the_adsorbate_on_the_mesh": {"highest_filled": -8.27, "lowest_empty": -4.13, "shares_of_those_on_the_adsorbate": [0.0, 0.96]}}, "HSE06": {"clean_slab_over_the_whole_zone": {"highest_filled": -9.17, "lowest_empty": -1.4}, "free_adsorbate": {"highest_filled": -9.49, "lowest_empty": -3.52}, "with_the_adsorbate_on_the_mesh": {"highest_filled": -9.21, "lowest_empty": -3.71, "shares_of_those_on_the_adsorbate": [0.0, 0.95]}}}, "runs_below": "They are those on the slab with its adsorbate, and any that ran out of memory. The references' had like inputs, and are left out with their warnings. The first steps were stopped after six on purpose, which the DFT code can call a failure.", "run_times": ["relaxations with a learned potential, and not DFT (117 atoms): 39 s on one shared H100.", "search for poses with the learned potential PET-MAD-S 1.6.0 and D3 (117 atoms): 1,354 s on 16 vCPUs (AMD EPYC).", "r²SCAN+rVV10 first steps from several poses in the DFT code, 3 runs (117 atoms): 139 to 327 s each on 8 vCPUs (AMD EPYC).", "r²SCAN+rVV10 relaxation, 4 runs (117 atoms): 107 to 456 s each on 8 vCPUs (AMD EPYC, Intel Xeon).", "r²SCAN+rVV10 forces at displaced structures, for vibrations, in the DFT code (117 atoms): 881 s on 8 vCPUs (AMD EPYC).", "r²SCAN+rVV10 single point, 2 runs (117 atoms): 138 to 232 s each on 8 vCPUs (AMD EPYC).", "rev-vdW-DF2 and RPBE single points (117 atoms): 29 s on 8 vCPUs (AMD EPYC).", "HSE06 single point (117 atoms): 15 s on one H200.", "ωB97M-V single point (117 atoms): 30 s on one H200."]}